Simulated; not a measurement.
{"formula": "Ti3Pt2Ga3", "space_group": "P-62m", "property": "relaxed structure and formation energy", "method": {"name": "r²SCAN", "program": "dft", "known_error": "On alloys and other crystals with few anions or none in our tests, it missed measured formation enthalpies by 0.05 eV per atom and volumes by 1.5% on average. Its competing phases and elements may have used any of our builds. Put on one zero, their energies agreed within 0.13 meV per atom in nine of ten, but about one magnetic run in fifty ended in another state."}, "notes": ["A learned potential took the relaxation's first steps, and DFT finished it. No distortion of lower symmetry was looked for, except any that an order of spins or orbitals brings, so the crystal may be unstable against one.", "The values with spin–orbit coupling rest on a further run, with no atom moved and the spins started along c. All the others leave it out.", "The hull is built from a list of measured and predicted phases of these elements, in the same method. Most of those were relaxed by a learned potential and then loosely by DFT, which in a few left the potential's cell as it was.", "In our tests the cohesive energies of 22 transition metals missed by 0.4 eV per atom on average, and a compound carries its elements' errors in proportion.", "The states at the Fermi level are averaged over about 0.1 eV.", "The formation energy is relative to ω-Ti (lower in r²SCAN than its usual form), fcc Pt and α-Ga.", "Our list of phases has no other structure of this formula, so none was compared.", "r²SCAN can give a metal moments that are too large, or that the real one lacks, and can choose the wrong order."], "caution": "Some of these results are doubtful; see the notes after them.", "structure": {"cell": {"a": 7.159, "c": 2.885}, "sites": [["Ti", "3f", 0.3813, 0, 0], ["Pt", "2d", "1/3", "2/3", 0.5], ["Ga", "3g", 0.7642, 0, 0.5]], "relaxed_in": "r²SCAN", "before_relaxation": {"source": "a calculated one from the Alexandria database", "space_group": "P-62m", "cell": {"a": 7.087, "c": 3.007}, "sites": [["Ti", "3f", 0.3866, 0, 0], ["Pt", "2d", "1/3", "2/3", 0.5], ["Ga", "3g", 0.7651, 0, 0.5]]}}, "values": {"formation_energy_eV_per_atom": -0.729, "energy_above_hull_meV_per_atom": 84, "cohesive_energy_eV_per_atom": 4.97, "band_gap_eV": 0.0, "states_at_fermi_level_per_eV_per_atom": 0.4, "unenhanced_sommerfeld_coefficient_mJ_per_K2_per_mol_of_atoms": 0.94, "density_g_per_cm3": 9.63, "volume_Å3_per_atom": 16.01, "magnetic_order": "ferrimagnetic", "kind_of_order_is_decided_in_this_method": false, "net_moment_μB_per_formula_unit": 0.34, "formation_energy_with_spin_orbit_eV_per_atom": -0.725, "band_gap_with_spin_orbit_eV": 0.0, "states_at_fermi_level_with_spin_orbit_per_eV_per_atom": 0.42, "dimensions_of_bonding": 3, "is_polar": false, "nearest_neighbours_Å": {"Ti–Pt": 2.66, "Ti–Ga": 2.79}, "neighbours": {"Ti": "4 Pt at 2.66 Å, 6 Ga (4 at 2.79 and 2 at 3.10 Å) and 2 Ti at 2.89 Å", "Pt": "6 Ti at 2.66 Å, 3 Ga at 2.80 Å and 2 Pt at 2.89 Å", "Ga": "6 Ti (4 at 2.79 and 2 at 3.10 Å), 2 Pt at 2.80 Å and 4 Ga (2 at 2.89 and 2 at 2.92 Å)"}, "lowest_mixture_of_other_formulas": [{"formula": "TiPtGa", "space_group": "P-62c", "share_of_atoms": 0.75, "formation_energy_eV_per_atom": -0.909, "structure_is_by_analogy": true}, {"formula": "TiGa", "space_group": "P4/mmm", "share_of_atoms": 0.25, "formation_energy_eV_per_atom": -0.527, "structure_is_from": "the Materials Project"}], "energy_above_that_mixture_meV_per_atom": 84}, "notes_on_the_results": {"notes": ["The magnetic order is undecided, since most of the net moment is that of Ti spins, alone or in chains or layers, on which the other spins' couplings largely cancel, and no order was obtained that differs only in that these alternate.", "In its magnetic order, a distortion shifts atoms by up to 0.01 Å, which is averaged out in the structure that is given."]}, "run_times": {"relaxation_and_ground_state": ["The learned potential PET-MAD, first guess at the structure, which DFT may not use (8 atoms): 13 s on 4 vCPUs (AMD EPYC).", "r²SCAN single point, 8 runs: from 11 s (8 atoms, 300 k-points, light settings) to 44 s (16 atoms, 150 k-points, spin-polarised, light settings) on 4 vCPUs (AMD EPYC), summing to 2.9 min.", "r²SCAN single point, 4 runs (spin-polarised): from 19 s (8 atoms, 833 k-points) to 32 s (16 atoms, 216 k-points, light settings) on 16 vCPUs (AMD EPYC), summing to 1.7 min.", "r²SCAN relaxation, 3 runs (8 atoms, spin-polarised): from 15 s (325 k-points, 5 steps) to 35 s (833 k-points, 4 steps) on 16 vCPUs (AMD EPYC), summing to 79 s.", "r²SCAN single point with band energies (8 atoms, 833 k-points, bands at 286 k-points, spin-polarised): 31 s on 16 vCPUs (AMD EPYC).", "r²SCAN single point with density of states (8 atoms, 150 k-points, 1,200-point k-mesh for the density of states, spin-polarised): 16 s on 16 vCPUs (AMD EPYC).", "r²SCAN+SOC single point with density of states (8 atoms, 150 k-points, 1,200-point k-mesh for the density of states): 55 s on 16 vCPUs (AMD EPYC).", "Together these used 88 vCPU-minutes."]}}